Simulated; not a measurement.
{"formula": "BaTeO4", "space_group": "P2_1/c", "property": "elastic stiffness", "method": {"name": "r²SCAN, from the stresses under strains of about 1% with the atoms relaxed, at 0 K", "program": "dft", "known_error": "In our tests of r²SCAN on semiconductors and insulators without moments, the bulk modulus was typically 6% from the measured one (167 crystals), and the shear modulus 4%, mostly too high (57)."}, "notes": ["The constants are the independent ones, in Voigt's notation, with x along a and y in the plane of a and b.", "The first three moduli are a polycrystal's, as Hill's means of Reuss's and Voigt's bounds, and they give the sound speeds and the Debye temperature. The hydrostatic bulk modulus is a single crystal's, in the limit of zero pressure. The minimum conductivity is Cahill's estimate of what vibrations alone would carry in the same solid fully disordered, at high temperature, and isn't the crystal's.", "An elastically stable crystal can still have unstable vibrations.", "The values leave out spin–orbit coupling.", "The remaining notes are on the crystal's structure and ground state.", "The gap in r²SCAN is typically 20 to 30% too narrow, by our tests."], "values": {"bulk_modulus_GPa": 56.2, "shear_modulus_GPa": 28.6, "young_modulus_GPa": 73.3, "poisson_ratio": 0.28, "elastically_stable": true, "elastic_constants_GPa": {"C11": 91.4, "C12": 37.6, "C13": 48.4, "C22": 124, "C23": 37.4, "C33": 115, "C44": 25.7, "C55": 23.4, "C66": 36.2, "C15": 16.6, "C25": 13.2, "C35": 26.4, "C46": 3.9}, "density_g_per_cm3": 5.37, "hydrostatic_bulk_modulus_GPa": 48.3, "bulk_modulus_bounds_GPa": [48.3, 64.1], "shear_modulus_bounds_GPa": [26.3, 30.9], "universal_anisotropy_index": 1.2, "bulk_over_shear_modulus": 1.97, "young_moduli_along_x_y_z_GPa": [65.6, 104, 73.3], "linear_compressibilities_along_x_y_z_per_TPa": [7.89, 5.23, 7.56], "longitudinal_sound_speed_km_per_s": 4.19, "transverse_sound_speed_km_per_s": 2.31, "mean_sound_speed_km_per_s": 2.57, "debye_temperature_K": 298, "minimum_lattice_thermal_conductivity_W_per_m_K": 0.74}, "structure": {"cell": {"a": 5.957, "b": 5.045, "c": 14.485, "beta": 110.81}, "sites": [["Ba", "4e", 0.1523, 0.1885, 0.1619], ["Te", "4e", 0.4163, 0.2492, 0.4329], ["O", "4e", 0.1089, 0.1438, 0.3529], ["O", "4e", 0.286, 0.5687, 0.4744], ["O", "4e", 0.3912, 0.0746, 0.5537], ["O", "4e", 0.4911, 0.1303, 0.827]], "relaxed_in": "r²SCAN", "starting_structure": "a measured one from the Crystallography Open Database"}, "ground_state": {"method": "r²SCAN", "program": "dft", "energy_above_hull_meV_per_atom": 0, "magnetic_order": "none"}, "run_times": {"this_property": ["r²SCAN relaxation in a fixed cell for the elastic constants, 9 runs (24 atoms, 50 k-points): from 14 s (3 steps) to 26 s (5 steps) on 16 vCPUs (AMD EPYC), summing to 3.3 min."]}}